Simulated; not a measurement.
{"formula": "CaC6", "space_group": "R-3m", "property": "orbital make-up of the electronic states", "method": {"name": "r²SCAN, with Löwdin's projections of the states", "program": "our DFT code", "known_error": "In our tests on 61 crystals, our DFT code and VASP agreed within 0.05 eV on a centre and 1 point on a share nine times in ten, but another choice of orbitals often changes a share by 10 to 60% of itself, and typically moves a centre by 0.1 eV, or by 0.3 for an early metal's d and 0.7 for a metal's p."}, "notes": ["Our DFT code projects the states on free atoms' orbitals, made orthogonal by Löwdin's method, and our own script averages over energy, so counts and shares are approximate.", "A shell's centre is the mean energy of the middle 80% of its filled states, over all its element's atoms, and its marks are the means around their 10% and 90% points. Its count includes its share of the bonds, so a formally empty shell has one too.", "Energies are from the Fermi level, and states are counted down to −17 eV. A shell may have gaps between its marks, so its centre is a mean and needn't be a level. Weight in a distant band can pull a mark far out, and the centre too.", "Densities of states are of both spins, and are converged to about 5%, except beside narrow peaks and in dips. Those at the Fermi level are averaged over about 0.1 eV, so beside a steep edge they take in its tail.", "The rest of the states lies in shells that aren't named, such as most elements' outer s, or in no orbital, as between the atoms. Most metals' empty p shells aren't projected on, so their neighbours' counts and shares take in part of that weight.", "The empty d shell of Ca is projected on for the shares, and not for the counts.", "The d shell of Ca is wide enough to take in part of the neighbours' states, so its weight at the Fermi level can be too high."], "values": {"filled_shells": {"C 2p": {"electrons_per_atom": 3.0, "centre_eV": -7.91, "lower_mark_eV": -13.4, "upper_mark_eV": -3.0}}, "states_at_the_fermi_level_per_eV_per_atom": 0.2, "mean_states_per_eV_per_atom_in_ranges_from_the_fermi_level": {"−1.5 to 0 eV": 0.18, "−0.3 to 0 eV": 0.2, "0 to 0.3 eV": 0.19, "0 to 1.5 eV": 0.2}, "shares_at_the_fermi_level_percent": {"C 2p": 59, "Ca 3d": 24, "the rest": 17}, "states_at_the_fermi_level_per_eV_per_atom_of_its_element": {"Ca 3d": 0.34, "C 2p": 0.14}}, "structure": {"cell": {"a": 4.329, "c": 13.372}, "sites": [["Ca", "3a", 0, 0, 0], ["C", "18g", 0.3332, 0, 0.5]], "relaxed_in": "r²SCAN", "starting_structure": "a calculated one from the Materials Cloud three-dimensional crystals database, as copied in the data set Massive Atomic Diversity"}, "ground_state": {"method": "r²SCAN", "program": "our DFT code", "energy_above_hull_meV_per_atom": 37, "magnetic_order": "none"}, "notes_on_the_results": {"notes": ["Within 1.5 eV of the Fermi level the density of states, per eV and atom and averaged over about 0.1 eV, is highest (0.24) at the upper end of that range. Within 1.5 eV of the Fermi level it is lowest (0.079) at the lower end of that range."]}, "run_times": {"this_property": ["Our DFT code, r²SCAN single point with density of states, 2 runs (7 atoms, 10×10×10 k-mesh, 18×18×18 k-mesh for the density of states): 8 to 11 s each on 16 vCPUs.", "Of these, the runs added for the analysis of the shells used 2.9 vCPU-minutes.", "Of these, the runs added for the analysis of the Fermi level used 2.1 vCPU-minutes."]}}